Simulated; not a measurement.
{"formula": "NaLiCeBr6", "space_group": "P-31c", "property": "effective masses", "method": {"name": "r²SCAN+rVV10 without spin–orbit coupling or phonons, as the bare bands' conductivity masses, averaged over each edge's carriers at 300 K", "program": "The DFT code and BoltzTraP2 26.3.1", "known_error": "Our tests don't cover masses that fail their checks, or that are from a gap under 0.1 eV."}, "notes": ["Carrier masses, by BoltzTraP2 on the DFT code's bands in r²SCAN+rVV10 without spin–orbit coupling, whose gap is 1.40 eV. They are averaged over the carriers in all of a band edge's valleys at 300 K, with one relaxation time. The figures in these notes are only a guide, and aren't given as values.", "Values are capped at 50 mₑ. A heavier mass is only rough, and the interpolation's noise can make it far too light.", "The remaining notes are on the crystal's structure and ground state.", "r²SCAN leaves the 4f electron of trivalent Ce at the Fermi level, which can make an insulator a metal. A partly filled 4f shell has several states in r²SCAN, and a calculation can end in one that is up to 0.1 eV per atom above the lowest.", "The gap of a halide in r²SCAN+rVV10 is typically 25 to 35% too narrow, by our tests."], "caution": "Some of these results are doubtful; see the notes after them.", "values": {"electron_mass_mₑ": null, "hole_mass_mₑ": null}, "structure": {"cell": {"a": 6.956, "c": 12.896}, "sites": [["Na", "2b", 0, 0, 0], ["Li", "2c", "1/3", "2/3", 0.25], ["Ce", "2d", "2/3", "1/3", 0.25], ["Br", "12i", 0.0062, 0.3531, 0.1279]], "relaxed_in": "r²SCAN+rVV10", "starting_structure": "a calculated one from the Alexandria database"}, "ground_state": {"method": "r²SCAN+rVV10", "program": "dft", "energy_above_hull_meV_per_atom": 4, "magnetic_order": "none"}, "notes_on_the_results": {"notes": ["Electrons, whose edge lies at Γ: 25000 mₑ in the ab plane and 15000 along c, with a harmonic mean of 20000. Their band comes within 0.02 eV of that edge at M, where the gap counts as direct. Their density-of-states mass, with all bands and valleys, is 43.1 mₑ. Two bands meet at the edge, to within 5 meV.", "Holes, whose edge lies at M: 10.4 mₑ in the ab plane and 2.76 along c, with a harmonic mean of 5.42. Their density-of-states mass, with all bands and valleys, is 15.0 mₑ. At the edge's own wavevector, the next band lies 0.17 eV lower. Among the states within 0.1 eV of the edge, that vertical distance falls to zero.", "The interpolation failed our checks on a uniform k-mesh of 144 points, so these masses are from one of 1,008, with any finer points near the band edges.", "These masses aren't settled, since they fail our usual checks: the electrons' interpolated slopes are too far from the calculated ones.", "The remaining notes are on the crystal's structure and ground state.", "Its Ce comes out tetravalent, with no moment, which is doubtful in a compound without N, O, F or Cl: in our tests Ce was trivalent in all 30 such compounds that had a gap and a measured structure, though most of their formulas ask for that. So the real crystal, if it exists, may have moments on Ce, and then a narrower gap or none, whatever the method's usual error."]}, "run_times": {"this_property": ["r²SCAN+rVV10 single point with band energies, 33 runs (18 atoms, 32 k-points): from 12 s (bands at 24 k-points) to 2.8 min (bands at 740 k-points) on 16 vCPUs, summing to 36 min.", "r²SCAN+rVV10 single point with band energies, 3 runs (18 atoms, 32 k-points): from 14 s (bands at 1 k-point) to 17 s (bands at 2 k-points) on 4 vCPUs (Intel Xeon), summing to 47 s.", "BoltzTraP2, band interpolation and Boltzmann transport (18 atoms, 24 bands, 385 irreducible k-points): 7 s on 4 vCPUs (AMD EPYC).", "BoltzTraP2, band interpolation and Boltzmann transport, 2 runs (18 atoms, 24 bands): 84 s (1,255 irreducible k-points) and 15 min (5,165 irreducible k-points) on 32 vCPUs (AMD EPYC).", "Together these used 18 vCPU-hours."]}}